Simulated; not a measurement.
{"formula": "SrBi2OsO8", "space_group": "Cmmm", "property": "refractive index and optical absorption", "method": {"name": "r²SCAN by independent particles, moved to HSE06's gap, without excitons, local fields, phonons or spin–orbit coupling", "program": "dft"}, "notes": ["The onsets share the error of HSE06's gap. In our tests on 13 compounds of Ru, Rh or Os without moments, to which it gave under 2.3 eV, HSE06's gap was always wider than the measured one, by 0.35 eV on average.", "Coordinates of k are in the reciprocal axes of the conventional cell."], "caution": "Some of these results are doubtful; see the notes after them.", "values": {"refractive_index_at_long_wavelengths": 3.58, "electronic_permittivity": 13.4, "refractive_index_at_589_nm": 1.91, "refractive_index_at_589_nm_by_polarisation": {"along a": 0.73, "along b": 2.28, "along c": 2.74}, "birefringence_at_long_wavelengths": 1.586, "birefringence_at_589_nm": 2.01, "abbe_number": null, "onset_of_direct_absorption_at_1_per_μm_eV": 0.75, "onset_above_band_gap_eV": 0.27, "onset_of_direct_absorption_at_10_per_μm_eV": 0.8, "direct_absorption_at_589_nm_per_μm": 23, "efficiency_of_an_ideal_solar_cell_0.5_μm_thick_by_direct_absorption_percent": 11.7}, "structure": {"cell": {"a": 7.202, "b": 7.597, "c": 6.891}, "sites": [["Sr", "2a", 0, 0, 0], ["Bi", "4l", 0, 0.5, 0.2464], ["Os", "2d", 0, 0, 0.5], ["O", "4i", 0, 0.3248, 0], ["O", "4j", 0, 0.2379, 0.5], ["O", "8o", 0.1815, 0, 0.3031]], "relaxed_in": "r²SCAN", "starting_structure": "a calculated one from the Alexandria database"}, "ground_state": {"method": "r²SCAN", "program": "dft", "energy_above_hull_meV_per_atom": 83, "magnetic_order": "none"}, "notes_on_the_results": {"notes": ["The shift to HSE06's gap, of 0.39 eV, is probably set by d or f levels. It would then be false for the other transitions, and this spectrum far from the real one.", "Every transition is moved up by 0.39 eV, which makes the least direct gap 0.75 eV, as in HSE06. The band gap in HSE06 is 0.48 eV, and without phonons nothing is absorbed between the two.", "The transition across r²SCAN's least direct gap, at the zone-boundary point k = (0.5, 0.5, 0.5), is allowed: its Kane energy 2|p|²/m is 1.46 eV, as a mean over polarisations (4.4 along a, 0.00 along b and 0.00 along c).", "Some polarisation reaches 1 per μm at 0.75 eV, and at 1.53 eV all of them do, a spread of 0.77 eV. By axis, it is first reached at 0.75 eV along a, 1.53 eV along b and 0.84 eV along c.", "Up to 8 eV, the mean ε₂, smoothed by 0.1 eV, has peaks of 14 at 0.9 eV, 12 at 1.7 eV, 8.9 at 3.4 eV and 5.0 at 6.3 eV.", "Light of 589 nm lies above the direct gap, so the index there is the real part of a complex one, which we haven't tested and which can change fast with the wavelength. The mean index rises by 0.7757 from 656 to 486 nm, for an Abbe number of 1.2, which doesn't count, since the crystal absorbs at or near those wavelengths.", "The mean indices, the absorption, its onsets and the efficiency are from n and k averaged over the three principal polarisations, whose permittivities are the eigenvalues of the complex tensor. The electronic permittivity is the mean of those eigenvalues in the static limit, and so needn't be the mean index squared. At 589 nm the three polarisations have indices of 0.73, 2.28 and 2.74, and coefficients 4πk/λ of 32, 31 and 4.5 per μm. Where the polarisations differ much, a real film or powder can be far from their mean, depending on its grains' size and orientation. Strong transitions at lower photon energies push at least one polarisation's ε₁ near or below zero there. Local fields and those transitions' lifetimes would move and weaken that resonance, so the values at this wavelength are only rough.", "Sunlight (AM1.5G) offers 66.8 mA/cm² above the band gap of 0.48 eV, of which a film 500 nm thick on a mirror, with no reflection at its front, absorbs 57.5 by direct transitions. With only the radiative loss of a perfect absorber with that gap, a film's efficiency would be 11.7%. That is as uncertain as the absorption near the edge.", "The shift exceeds the gap that it corrects, so the strength of the absorption near the edge is uncertain. If p, d or f levels of Bi and Os form a band edge, spin–orbit coupling mixes them, which can shrink the spread between polarisations.", "Where absorption is strong near so narrow a direct gap, a small error in that gap changes the index greatly, even at long wavelengths. So the index, the permittivity and any birefringence may be far off.", "The remaining notes are on the crystal's structure and ground state.", "In r²SCAN, a gap as narrow as this crystal's is often half the real one, or less."], "on_the_method": {"known_error": "In our test on pyrite, in which so large a shift was set by d levels, this method put the edge of absorption over 1 eV too high."}}, "run_times": {"this_property": ["HSE06 single point with band energies, 2 runs (12 atoms, 108 k-points): 30 s (bands at 5 k-points) and 48 s (bands at 3 k-points) on 16 vCPUs (Intel Xeon).", "HSE06 single point (12 atoms, 108 k-points): 16 s on 16 vCPUs (Intel Xeon).", "r²SCAN single point with independent-particle optics (12 atoms, 192 k-points, 48-point k-mesh for the optics, 102 bands, k·p interpolation between the k-points): 61 s on 4 vCPUs (Intel Xeon).", "r²SCAN single point with independent-particle optics (12 atoms, 192 k-points, 1 k-point for the optics, 25 empty bands): 22 s on 4 vCPUs (Intel Xeon).", "Together these used 31 vCPU-minutes."]}}